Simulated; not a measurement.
{"series": "The ions of Rh(CO)₂₋ₙ(PF3)ₙ, in the gas", "what_changes": "the number of CO ligands that PF3 replaces, n", "about": "These values are gathered from the members' own records, and the series may have further members that aren't given here. A pair of members is compared in the methods that have both. The methods disagree on it if two put it in opposite orders, each by more than any stated margin, and it's otherwise too close to tell if one is within that margin. Signs are counted likewise. A percentage is null where the mean size is within the margin. Agreement between methods doesn't show that they're right.", "quantities": [{"quantity": "the vertical ionisation energy, in eV", "methods_and_checks": ["Single points in PySCF, in a triple-zeta basis with diffuse functions (quadruple zeta for CCSD(T)), on ωB97X-D3(BJ) structures, with a shared spin–orbit shift and, unless the value is vertical, zero-point energy. A member may never have been made. The check that follows covers only the members that are marked as within it. On 24 measured vertical ionisation energies of transition metals' compounds (d⁰ and d¹⁰ halides and oxides, metallocenes and two carbonyls), ωB97M-V is off by a mean of 0.22 eV (2.3%), which passes the limit of 5% that was set beforehand, as do its trends."], "members": [{"member": "Rh(CO)2", "note": "In ωB97M-V, Rh(CO)2⁺ at the neutral's structure is a mixture of spins (⟨S²⟩ is 0.36, against 0.00 for a pure singlet), and no energy is corrected for that.", "ωB97M-V": 8.0, "PBE0-D3(BJ)": 8.22, "r²SCAN-D4": 8.35, "B2GP-PLYP-D3(BJ)": 8.44, "CCSD(T)": 8.19}, {"member": "Rh(CO)(PF3)", "note": "In ωB97M-V, Rh(CO)(PF3)⁺ at the neutral's structure is a mixture of spins (⟨S²⟩ is 0.27, against 0.00 for a pure singlet), and no energy is corrected for that.", "ωB97M-V": 8.09, "PBE0-D3(BJ)": 8.22, "r²SCAN-D4": 8.25, "B2GP-PLYP-D3(BJ)": 8.47, "CCSD(T)": 8.24}, {"member": "Rh(PF3)2", "note": "In ωB97M-V, Rh(PF3)2⁺ at the neutral's structure is a mixture of spins (⟨S²⟩ is 0.19, against 0.00 for a pure singlet), and no energy is corrected for that.", "ωB97M-V": 8.14, "PBE0-D3(BJ)": 8.19, "r²SCAN-D4": 8.13, "B2GP-PLYP-D3(BJ)": 8.44}], "agreement": {"margin": 0.05, "all methods": {"on_each_member's_sign": {"agree": 3, "disagree": 0}, "on_each_pair's_order": {"agree": 0, "disagree": 2, "too_close_to_tell": 1}}, "PBE0-D3(BJ) against ωB97M-V": {"on_each_member's_sign": {"agree": 3, "disagree": 0}, "on_each_pair's_order": {"agree": 0, "disagree": 0, "too_close_to_tell": 3}, "mean_difference": 0.133, "mean_absolute_difference_as_percent_of_the_mean_size": 1.7, "mean_absolute_difference_in_changes_between_members_as_percent_of_their_mean_size": 121.4}, "r²SCAN-D4 against ωB97M-V": {"on_each_member's_sign": {"agree": 3, "disagree": 0}, "on_each_pair's_order": {"agree": 0, "disagree": 2, "too_close_to_tell": 1}, "mean_difference": 0.167, "mean_absolute_difference_as_percent_of_the_mean_size": 2.1, "mean_absolute_difference_in_changes_between_members_as_percent_of_their_mean_size": 257.1}, "B2GP-PLYP-D3(BJ) against ωB97M-V": {"on_each_member's_sign": {"agree": 3, "disagree": 0}, "on_each_pair's_order": {"agree": 0, "disagree": 0, "too_close_to_tell": 3}, "mean_difference": 0.373, "mean_absolute_difference_as_percent_of_the_mean_size": 4.6, "mean_absolute_difference_in_changes_between_members_as_percent_of_their_mean_size": 100.0}, "CCSD(T) against ωB97M-V": {"on_each_member's_sign": {"agree": 2, "disagree": 0}, "on_each_pair's_order": {"agree": 0, "disagree": 0, "too_close_to_tell": 1}, "mean_difference": 0.17, "mean_absolute_difference_as_percent_of_the_mean_size": 2.1, "mean_absolute_difference_in_changes_between_members_as_percent_of_their_mean_size": 44.4}}}, {"quantity": "the adiabatic ionisation energy, in eV", "methods_and_checks": ["Single points in PySCF, in a triple-zeta basis with diffuse functions (quadruple zeta for CCSD(T)), on ωB97X-D3(BJ) structures, with a shared spin–orbit shift and, unless the value is vertical, zero-point energy. A member may never have been made. Each ion has the lowest form that any start reached. Other isomers weren't searched for, and may lie lower. The check that follows covers only the members that are marked as within it. On 23 measured adiabatic ionisation energies of transition metals' compounds (small oxides, carbonyls, Cp compounds and three monofluorides), ωB97M-V is off by a mean of 0.22 eV (2.9%), which passes the limit of 5% that was set beforehand, as do its trends."], "members": [{"member": "Rh(CO)2", "note": "The methods disagree on the spin of Rh(CO)2⁺: the triplet is lower in ωB97M-V, by up to 0.08 eV. The relaxed Rh(CO)2⁺ is taken as the singlet in every method.", "ωB97M-V": 7.66, "PBE0-D3(BJ)": 7.86, "r²SCAN-D4": 8.0, "B2GP-PLYP-D3(BJ)": 7.98, "CCSD(T)": 7.78}, {"member": "Rh(CO)(PF3)", "ωB97M-V": 7.56, "PBE0-D3(BJ)": 7.65, "r²SCAN-D4": 7.69, "B2GP-PLYP-D3(BJ)": 7.73, "CCSD(T)": 7.59}, {"member": "Rh(PF3)2", "ωB97M-V": 7.5, "PBE0-D3(BJ)": 7.52, "r²SCAN-D4": 7.49, "B2GP-PLYP-D3(BJ)": 7.56}], "agreement": {"margin": 0.05, "all methods": {"on_each_member's_sign": {"agree": 3, "disagree": 0}, "on_each_pair's_order": {"agree": 3, "disagree": 0}}, "PBE0-D3(BJ) against ωB97M-V": {"on_each_member's_sign": {"agree": 3, "disagree": 0}, "on_each_pair's_order": {"agree": 3, "disagree": 0}, "mean_difference": 0.103, "mean_absolute_difference_as_percent_of_the_mean_size": 1.4, "mean_absolute_difference_in_changes_between_members_as_percent_of_their_mean_size": 112.5}, "r²SCAN-D4 against ωB97M-V": {"on_each_member's_sign": {"agree": 3, "disagree": 0}, "on_each_pair's_order": {"agree": 3, "disagree": 0}, "mean_difference": 0.153, "mean_absolute_difference_as_percent_of_the_mean_size": 2.1, "mean_absolute_difference_in_changes_between_members_as_percent_of_their_mean_size": 218.7}, "B2GP-PLYP-D3(BJ) against ωB97M-V": {"on_each_member's_sign": {"agree": 3, "disagree": 0}, "on_each_pair's_order": {"agree": 3, "disagree": 0}, "mean_difference": 0.183, "mean_absolute_difference_as_percent_of_the_mean_size": 2.4, "mean_absolute_difference_in_changes_between_members_as_percent_of_their_mean_size": 162.5}, "CCSD(T) against ωB97M-V": {"on_each_member's_sign": {"agree": 2, "disagree": 0}, "on_each_pair's_order": {"agree": 1, "disagree": 0}, "mean_difference": 0.075, "mean_absolute_difference_as_percent_of_the_mean_size": 1.0, "mean_absolute_difference_in_changes_between_members_as_percent_of_their_mean_size": 90.0}}}, {"quantity": "the adiabatic electron affinity, in eV", "methods_and_checks": ["Single points in PySCF, in a triple-zeta basis with diffuse functions (quadruple zeta for CCSD(T)), on ωB97X-D3(BJ) structures, with a shared spin–orbit shift and, unless the value is vertical, zero-point energy. A member may never have been made. Each ion has the lowest form that any start reached. Other isomers weren't searched for, and may lie lower. The check that follows covers only the members that are marked as within it. On 36 measured adiabatic electron affinities of transition metals' compounds (mostly oxides and carbonyls, with only two halides), ωB97M-V is off by a mean of 0.20 eV (9.8%), which passes the limit of 12% that was set beforehand, as do its trends."], "members": [{"member": "Rh(CO)2", "note": "ωB97M-V is 0.41 eV from CCSD(T) for this value, so the main value is unsure.", "ωB97M-V": 1.82, "PBE0-D3(BJ)": 2.01, "r²SCAN-D4": 2.23, "B2GP-PLYP-D3(BJ)": 2.53, "CCSD(T)": 2.23}, {"member": "Rh(CO)(PF3)", "ωB97M-V": 2.11, "PBE0-D3(BJ)": 2.21, "r²SCAN-D4": 2.36, "B2GP-PLYP-D3(BJ)": 2.67, "CCSD(T)": 2.4}, {"member": "Rh(PF3)2", "ωB97M-V": 2.42, "PBE0-D3(BJ)": 2.43, "r²SCAN-D4": 2.53, "B2GP-PLYP-D3(BJ)": 2.85}], "agreement": {"margin": 0.05, "all methods": {"on_each_member's_sign": {"agree": 3, "disagree": 0}, "on_each_pair's_order": {"agree": 3, "disagree": 0}}, "PBE0-D3(BJ) against ωB97M-V": {"on_each_member's_sign": {"agree": 3, "disagree": 0}, "on_each_pair's_order": {"agree": 3, "disagree": 0}, "mean_difference": 0.1, "mean_absolute_difference_as_percent_of_the_mean_size": 4.7, "mean_absolute_difference_in_changes_between_members_as_percent_of_their_mean_size": 30.0}, "r²SCAN-D4 against ωB97M-V": {"on_each_member's_sign": {"agree": 3, "disagree": 0}, "on_each_pair's_order": {"agree": 3, "disagree": 0}, "mean_difference": 0.257, "mean_absolute_difference_as_percent_of_the_mean_size": 12.1, "mean_absolute_difference_in_changes_between_members_as_percent_of_their_mean_size": 50.0}, "B2GP-PLYP-D3(BJ) against ωB97M-V": {"on_each_member's_sign": {"agree": 3, "disagree": 0}, "on_each_pair's_order": {"agree": 3, "disagree": 0}, "mean_difference": 0.567, "mean_absolute_difference_as_percent_of_the_mean_size": 26.8, "mean_absolute_difference_in_changes_between_members_as_percent_of_their_mean_size": 46.7}, "CCSD(T) against ωB97M-V": {"on_each_member's_sign": {"agree": 2, "disagree": 0}, "on_each_pair's_order": {"agree": 1, "disagree": 0}, "mean_difference": 0.35, "mean_absolute_difference_as_percent_of_the_mean_size": 17.8, "mean_absolute_difference_in_changes_between_members_as_percent_of_their_mean_size": 41.4}}}, {"quantity": "the peak of the total cross section for ionisation by electrons, in Å²", "methods_and_checks": ["The binary-encounter-Bethe (BEB) model, on PySCF's Hartree–Fock orbitals with its threshold moved to DFT's ionisation energy, or on G₀W₀'s levels from ωB97X-D3(BJ). Both have core potentials beyond Ne. On 1 measured peak cross section of a transition metal's compound, BEB on Hartree–Fock's levels is off by 0.30 Å² (2.0%), but that is too few to judge."], "members": [{"member": "Rh(CO)2", "BEB on Hartree–Fock's levels": 11.1, "BEB on G₀W₀'s levels": 13.1}, {"member": "Rh(CO)(PF3)", "BEB on Hartree–Fock's levels": 13.1, "BEB on G₀W₀'s levels": 15.9}, {"member": "Rh(PF3)2", "BEB on Hartree–Fock's levels": 15.3, "BEB on G₀W₀'s levels": 18.8}], "agreement": {"BEB on G₀W₀'s levels against BEB on Hartree–Fock's levels": {"on_each_member's_sign": {"agree": 3, "disagree": 0}, "on_each_pair's_order": {"agree": 3, "disagree": 0}, "mean_difference": 2.77, "mean_absolute_difference_as_percent_of_the_mean_size": 21.0, "mean_absolute_difference_in_changes_between_members_as_percent_of_their_mean_size": 35.7}}}, {"quantity": "the mean static electronic polarisability, in Å³", "methods_and_checks": ["ωB97M-V without its VV10 term, in PySCF, with all electrons in x2c-TZVPPall and diffuse functions. The polarisability is the electronic part alone, from the dipole in small static fields. The check that follows covers only the members that are marked as within it. On 16 measured polarisabilities (of hydrides, halides, three metallocenes and OsO4), ωB97M-V is off by a mean of 0.31 Å³ (3.6%), which passes the limit of 6% that was set beforehand, as do its trends."], "members": [{"member": "Rh(CO)2", "ωB97M-V": 9.92}, {"member": "Rh(CO)(PF3)", "ωB97M-V": 11.2}, {"member": "Rh(PF3)2", "ωB97M-V": 12.5}]}]}